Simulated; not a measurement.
{"material": "amorphous Hf₅₂Zr₃₉La₉ oxide", "nominal_atomic_percent": {"Hf": 17.6, "La": 3.05, "O": 66.16, "Zr": 13.2}, "how_its_cells_were_made": "The learned potential PET-MAD-S 1.6 cooled 6 melts of about 100 atoms (starting temperature 4300 to 4500 K) at 94 to 300 K/ps, with its pressure corrected to DFT's, to 45% of their starting temperature, and then to 300 K in a few ps. VASP, in r²SCAN+rVV10 without spin, then relaxed each glass's atoms and volume at 0 K. Springs kept the hot anions from pairing. So fast a quench leaves more disorder than a real glass has, and the composition may really crystallise or unmix.", "cells": 6, "density": {"method": "The volume that VASP's r²SCAN+rVV10 gave after the learned potential's quench.", "known_error": "It was 4% from the measured density (root mean square) in 45 oxide glasses and dense films.", "g_per_cm3": 7.6}, "thermal_conductivity": {"method": "Calculated by the harmonic theory of Allen and Feldman, in r²SCAN+rVV10 without spin, by our plane-wave PAW DFT code. That relaxed each cell's atoms again at its volume, to 0.003 eV/Å, and found its force constants by perturbation theory, at 500 eV and Γ. They were interpolated to 4×4×4 wavevectors, with the long-ranged forces of the Born charges. A mode's diffusivity sums its couplings to the others by the heat flux, and we gave that sum's delta function a Gaussian's standard deviation of 1.1 to 1.2 meV, which is four spacings of the lower half of the modes. The modes have Bose–Einstein statistics, and the structure is frozen at every temperature. Anharmonicity, the long free paths of sound waves, any electrons' heat and a film's interfaces are left out.", "known_error": "It usually reads low, and it failed its check on films. For about 55 bulk oxide glasses at room temperature, it gave a median 0.8 of the measured value, and 0.65 to 1.1 for eight in ten. About a quarter of those were measured as diffusivities, which we multiplied by our own heat capacities. For 19 oxide and nitride films the median was 0.8 too, but that range was 0.5 to 1.6, and it predicted the changes between one laboratory's films no better than assuming none. In–Zn and In–Ga–Zn oxides read 0.45 to 0.75, and no oxide of Hf or Zr could be checked. Other temperatures are nearly unchecked, and the cold values can be much lower still, as Si₃N₄'s was at 100 K.", "numerical_tests": "In tests on three to fourteen oxide cells each, other k-points, a higher cutoff or HSE06 moved the value at 300 K by under 2%. Twice the atoms moved Al₂O₃'s by 2%, and SiO₂'s by −1 ± 8%. VASP's force constants, with our own sum, agreed within 3% in two cells.", "cautions": ["Some of these results are doubtful; see the notes after them."], "at_300_k_w_per_m_k": 0.854, "its_standard_error_over_the_cells": 0.004, "by_cell_at_300_k_w_per_m_k": {"1": 0.853, "2": 0.848, "3": 0.875, "4": 0.852, "5": 0.85, "6": 0.845}, "thermal_diffusivity_at_300_k_mm2_per_s": 0.343, "by_temperature_w_per_m_k": {"100 K": 0.407, "150 K": 0.574, "200 K": 0.7, "250 K": 0.79, "300 K": 0.854, "400 K": 0.933, "500 K": 0.976, "600 K": 1.0}, "notes_on_the_results": {"cautions": ["In cell 3, some interpolated modes away from Γ are imaginary, and are left out."]}}, "minimum_thermal_conductivity": {"method": "Cahill and Pohl's formula, for comparison, with the speeds of sound from Voigt's averages of VASP's r²SCAN+rVV10 elastic constants. For those a learned potential proposed how the ions follow a strain.", "known_error": "For about 75 oxides and nitrides, the value at 300 K was a median 1.0 times the measured one, and 0.7 to 1.6 for eight in ten. Such cells' Young's moduli average about a fifth under the measured ones, so the speeds are probably a tenth low.", "longitudinal_and_transverse_speeds_km_per_s": [4.99, 2.6], "at_300_k_w_per_m_k": 0.93, "at_high_temperature_w_per_m_k": 1.0}, "thermodynamics": {"method": "Our harmonic sums over the same r²SCAN+rVV10 modes of our DFT code, at constant volume.", "known_error": "They weren't checked against measurements. They leave out anharmonicity, expansion, the glass transition and the configurational entropy.", "heat_capacity_j_per_g_k": {"100 K": 0.135, "150 K": 0.205, "200 K": 0.259, "250 K": 0.299, "300 K": 0.328, "400 K": 0.364, "500 K": 0.385, "600 K": 0.397}, "vibrational_entropy_at_300_k_j_per_k_and_mole_of_atoms": 20.1, "zero_point_energy_mev_per_atom": 66.4}, "vibrations": {"method": "Our sums over the same harmonic r²SCAN+rVV10 modes and Allen–Feldman diffusivities of our DFT code, with the cells pooled. A participation ratio is 1 where all atoms share a mode's energy equally.", "known_error": "They weren't checked against measurements. In four cells of various glasses, VASP's wavenumbers agreed within about 5 cm⁻¹ (root mean square). So small a cell describes the lowest band poorly, and overstates a localised mode's participation ratio.", "columns": ["per cent of the modes", "their mean diffusivity in mm²/s", "per cent of the conductivity at 300 K", "their mean participation ratio at Γ", "per cent of the infrared intensity at Γ, by the Born charges of every cell"], "by_wavenumber_per_cm": {"0 to 50": [1.7, 0.863, 5.5, 0.16, 0.1], "50 to 100": [7.5, 0.486, 13.8, 0.22, 0.9], "100 to 150": [9.8, 0.383, 14.0, 0.26, 1.7], "150 to 200": [8.7, 0.344, 10.8, 0.34, 3.1], "200 to 250": [8.6, 0.286, 8.5, 0.39, 7.5], "250 to 300": [8.1, 0.288, 7.8, 0.38, 11.5], "300 to 350": [7.3, 0.309, 7.0, 0.38, 16.5], "350 to 400": [7.2, 0.326, 6.9, 0.37, 15.6], "400 to 450": [7.4, 0.329, 6.6, 0.36, 13.3], "450 to 500": [7.3, 0.318, 5.8, 0.34, 9.3], "500 to 550": [7.0, 0.289, 4.7, 0.32, 8.4], "550 to 600": [5.6, 0.283, 3.4, 0.3, 4.9], "600 to 650": [3.7, 0.257, 1.8, 0.27, 2.8], "650 to 700": [3.3, 0.276, 1.5, 0.27, 1.6], "700 to 750": [3.6, 0.257, 1.4, 0.23, 1.3], "750 to 800": [2.5, 0.132, 0.5, 0.15, 0.9], "800 to 850": [0.6, 0.056, 0.0, 0.07, 0.3], "850 to 900": [0.1, 0.146, 0.0, 0.02, 0.2]}}, "dielectric_response": {"method": "Perturbation theory in r²SCAN+rVV10 by our DFT code, on a shifted 2×2×2 mesh, with the ions' part from the harmonic modes at Γ. One soft mode can dominate that part in a cell, so these are medians over every cell.", "known_error": "These weren't themselves checked against measurements. In 356 oxide cells both constants were a median 2% above those of a method in VASP, whose static constant erred by about 25% against measured oxides. That one was 1.6 to 1.8 times too high for five of nine films with much La or Zr, and only 0.4 to 0.6 of the four highest measured constants, those of Nb₂O₅, SrTa₂O₆, LaLuO₃ and a bismuth borate.", "electronic_dielectric_constant": 4.49, "static_dielectric_constant": 21.1, "mean_born_charges_e": {"Hf": 5.01, "La": 4.36, "O": -2.53, "Zr": 5.05}}, "notes_on_the_results": {"remarks": ["1 of the 6 melts showed Bragg peaks at first, and ended amorphous only when cooled again, faster."]}, "run_times": ["r²SCAN+rVV10 relaxation, perturbation theory with a field and Allen–Feldman sums in our DFT code, 6 runs (98 to 103 atoms): 759 to 1,076 s each on 16 vCPUs (AMD EPYC)."]}